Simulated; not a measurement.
{"material": "amorphous C₅₆B₃₀N₁₄ at 2.801 g/cm³", "nominal_atomic_percent": {"B": 30.0, "C": 56.0, "N": 14.0}, "how_its_cells_were_made": "Learned potentials (NEPs) cooled 6 melts of about 100 atoms (starting temperature 4600 to 5300 K) at 10 to 680 K/ps, at the stated density. Of several coolings of each, the amorphous one of lowest energy was annealed by the learned potential PET-MAD. The amorphous ones were 5 from NEP89. VASP, in r²SCAN+rVV10 without spin, then relaxed each glass's atoms at 0 K. Springs hindered gas molecules from forming while it was hot. The density is an input. So fast a quench leaves far more dangling bonds than a real film has, and the composition may really crystallise or unmix.", "remarks": ["Some of these results are doubtful; see the notes after them."], "cell": "Number 3 of 5. One cell's values scatter about the glass's.", "atoms_in_the_cell": {"B": 30, "C": 56, "N": 14}, "structure": {"method": "A learned potential's quench, last relaxed in r²SCAN+rVV10 by our DFT code.", "cubic_cell_side_angstrom": 8.91, "positions_angstrom": {"B": [[8.16, 7.53, 0.6], [4.31, 2.3, 6.91], [5.83, 1.0, 5.67], [7.83, 0.39, 7.44], [5.93, 2.76, 4.13], [2.6, 5.12, 1.81], [8.19, 6.94, 7.05], [7.04, 5.19, 4.01], [2.21, 6.94, 8.6], [1.89, 7.66, 6.16], [5.74, 8.8, 7.92], [6.47, 0.65, 3.15], [0.87, 0.52, 1.34], [2.63, 0.66, 7.45], [7.98, 5.39, 2.01], [1.63, 2.77, 7.82], [3.94, 7.52, 7.22], [4.04, 0.94, 2.75], [0.13, 7.2, 5.57], [2.12, 2.25, 1.35], [3.17, 4.73, 4.24], [4.25, 3.36, 2.34], [8.59, 2.08, 2.59], [4.35, 1.71, 0.33], [5.49, 7.33, 3.61], [1.6, 1.2, 3.64], [3.73, 2.49, 4.67], [2.99, 0.9, 5.71], [2.15, 4.59, 0.35], [8.12, 1.68, 4.51]], "C": [[7.93, 1.56, 8.63], [2.36, 8.85, 1.57], [4.16, 7.74, 5.77], [7.78, 2.88, 7.95], [2.41, 7.43, 1.13], [0.46, 8.79, 5.59], [8.29, 3.06, 3.65], [7.99, 3.19, 6.65], [7.54, 1.03, 2.07], [6.79, 4.18, 2.07], [8.66, 7.06, 4.0], [4.1, 4.03, 5.21], [0.17, 0.39, 4.23], [1.17, 1.25, 7.69], [4.88, 3.25, 0.84], [5.81, 5.32, 2.11], [8.49, 5.76, 3.43], [8.73, 2.19, 5.84], [7.3, 3.8, 8.86], [1.92, 5.68, 4.47], [5.55, 3.84, 5.34], [2.67, 7.99, 3.89], [1.55, 6.17, 5.84], [5.09, 5.73, 0.97], [0.49, 3.72, 4.28], [5.32, 8.58, 2.71], [2.23, 6.77, 3.53], [5.26, 7.18, 5.1], [5.18, 7.1, 0.6], [1.58, 3.76, 6.65], [1.15, 2.99, 5.39], [2.18, 2.02, 4.83], [4.64, 3.78, 6.65], [5.46, 8.33, 1.3], [4.74, 4.85, 7.66], [0.19, 0.94, 6.57], [7.73, 5.14, 8.68], [7.85, 5.5, 7.37], [1.66, 5.13, 6.88], [0.7, 4.99, 3.98], [8.44, 8.6, 1.85], [0.39, 1.13, 8.89], [6.47, 3.16, 0.99], [5.08, 6.16, 7.22], [7.59, 4.54, 6.38], [5.71, 0.57, 0.42], [5.23, 7.34, 8.1], [5.77, 6.19, 5.91], [3.01, 8.31, 5.21], [2.66, 0.15, 3.04], [8.66, 8.25, 3.31], [6.97, 3.71, 3.44], [6.56, 5.03, 5.46], [4.72, 4.61, 0.13], [6.89, 1.56, 0.84], [2.25, 6.52, 2.15]], "N": [[3.33, 4.36, 2.8], [2.51, 7.92, 7.55], [8.14, 7.92, 8.09], [3.32, 1.25, 1.36], [6.44, 0.44, 6.8], [8.05, 6.07, 0.78], [6.6, 1.34, 4.45], [4.53, 2.32, 3.35], [4.42, 1.52, 5.67], [1.1, 1.83, 2.28], [6.02, 6.04, 3.17], [1.91, 5.56, 8.2], [3.77, 1.54, 7.94], [1.93, 3.2, 0.25]]}}, "density": {"method": "It's an input.", "g_per_cm3": 2.8}, "pressure": {"method": "The static pressure at that density, in r²SCAN+rVV10 by our DFT code.", "known_error": "It was within 1.5 GPa of VASP's in 19 films. It depends on the quench, and isn't a prediction of a deposited film's stress.", "caution": "Some of these results are doubtful; see the notes after them.", "gpa": 12.9, "notes_on_the_results": {"caution": ["At this density the quenched network is strongly compressed, so the values below aren't those of a film that is free of stress."]}}, "thermal_conductivity": {"method": "Calculated by the harmonic theory of Allen and Feldman, in r²SCAN+rVV10 without spin, by our plane-wave PAW DFT code. That relaxed the cell's atoms again at its volume, to 0.003 eV/Å, and found its force constants by perturbation theory, at 500 eV and the k-point (¼, ¼, ¼). They were interpolated to 4×4×4 wavevectors. The long-ranged forces of the Born charges are left out in this cell, where the filled and empty levels at that k-point, which may be a defect's, lie within 0.5 eV, and the levels there are smeared by 0.05 eV. A mode's diffusivity sums its couplings to the others by the heat flux, and we gave that sum's delta function a Gaussian's standard deviation of 2.6 meV, which is four spacings of the lower half of the modes. The modes have Bose–Einstein statistics, and the structure is frozen at every temperature. Anharmonicity, the long free paths of sound waves, any electrons' heat and a film's interfaces are left out.", "known_error": "It failed its check, and can read far too low. For 17 films of silicon nitride, silicon and carbon at room temperature, it gave a median 0.7 of the measured value, and 0.4 to 1.0 for eight in ten. It told them apart no better than one constant does. Hydrogenated silicon came out at a third of the measured value, and a bulk diamond-like carbon at under a tenth. Three carbon films read 0.8 to 1.5 at room temperature, and 0.4 to 0.9 at 100 K.", "cautions": ["Some of these results are doubtful; see the notes after them."], "at_300_k_w_per_m_k": 2.1, "along_x_y_and_z_at_300_k_w_per_m_k": [1.34, 2.29, 2.67], "by_temperature_w_per_m_k": {"100 K": 0.493, "150 K": 0.923, "200 K": 1.36, "250 K": 1.76, "300 K": 2.1, "400 K": 2.61, "500 K": 2.94, "600 K": 3.16}, "notes_on_the_results": {"cautions": ["In this cell, halving or doubling the Gaussian changes the value at 300 K by 11%.", "In this cell, halving or doubling the Gaussian changes the value at 100 K by 37%."]}}, "notes_on_the_results": {"remarks": ["1 of the 6 melts ended with crystallites or stacked layers, and is left out."]}, "run_times": ["r²SCAN+rVV10 relaxation, perturbation theory and Allen–Feldman sums in our DFT code (100 atoms): 285 s on 16 vCPUs (AMD EPYC)."]}